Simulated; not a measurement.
{"formula": "RbKOsCl6", "space_group": "P312", "property": "Mössbauer parameters", "of": {"nucleus": "189Os"}, "method": {"name": "r²SCAN+rVV10", "program": "dft", "known_error": "These runs use the DFT code's usual PAW data, as the ground state did."}, "notes": ["The parameters are for atoms at rest. Velocities are for the γ ray of 36.2 keV. The coupling is eQVzz, for the ground level's tabulated quadrupole moment Q of +860 mb (Stone, IAEA, INDC(NDS)-0833, 2021).", "The hyperfine field rests on the calculated magnetic order, leaves out its orbital and dipolar parts, which can be as large, and isn't given as a value. It has hardly been tested at this nucleus, and may be several times off.", "The isomer shift is against a source of ¹⁸⁹Ir, from the density at the nucleus by a straight line that is fitted to the measured shifts of 5 sites. So few sites, none of them in an alloy, make the known error itself unsure, and three of them are complex ions, which we calculated in salts of our own choice. We haven't compared this nucleus's calculated couplings with measured ones.", "Spin–orbit coupling is left out, which can move the gradients at and beside Os. In our tests it moved some heavy elements' by next to nothing, and Bi's in Bi₂Se₃ by over half.", "The gradients are those of the magnetic state, whose order, uneven filling of the orbitals or slight distortion can give a site a gradient or an asymmetry that the structure's symmetry forbids.", "The gradient at Os depends on how its open d shell is filled, which spin–orbit coupling, left out here, can change. In our tests on four salts of Fe with nearly degenerate d orbitals, the splittings were mostly 1.6 to 3 times too large.", "Where the asymmetry is near 1, the signs and Vzz's axis say little.", "The remaining notes are on the crystal's structure and ground state.", "Without a U, the gap in r²SCAN+rVV10 of a compound with moments on an open d shell can be several times too narrow.", "The magnetic orders were compared without spin–orbit coupling, which is strong on Os, and can change which is lowest.", "r²SCAN+rVV10 can choose the wrong magnetic order, or give one to a crystal that really has none."], "caution": "The crystal's structure or ground state is in some doubt; see the notes after the results.", "values": {"sites": {"Os": {"isomer_shift_mm_per_s": 1.02, "quadrupole_coupling_mm_per_s": -25.4, "Vzz_1e21_V_per_m2": -35.7, "asymmetry": 0.89, "Vzz_axis": "at 63° to its shortest bond (to Cl)", "contact_hyperfine_field_T": null}}}, "structure": {"cell": {"a": 7.312, "c": 6.215}, "sites": [["Rb", "1a", 0, 0, 0], ["K", "1d", "1/3", "2/3", 0.5], ["Os", "1f", "2/3", "1/3", 0.5], ["Cl", "6l", 0.407, 0.0726, 0.7197]], "relaxed_in": "r²SCAN+rVV10", "starting_structure": "a calculated one from the Alexandria database"}, "ground_state": {"method": "r²SCAN+rVV10", "program": "dft", "energy_above_hull_meV_per_atom": 114, "magnetic_order": "antiferromagnetic"}, "notes_on_the_results": {"notes": ["At Os the calculation gives a contact hyperfine field of size 54.2 T.", "By Löwdin's projections in the DFT code, Os's d orbitals hold 6.33 electrons, and dxy + dx²−y² − (dxz + dyz)/2 − dz² is −0.54, with z along the axis of Vzz. These counts move charge from anions to cations, so they compare only between sites with like neighbours, and to about 0.03 electron. A positive imbalance makes Vzz more positive, but uneven p orbitals, which aren't counted, often outweigh it.", "The remaining notes are on the crystal's structure and ground state.", "In its magnetic order, a distortion strains the crystal by up to 1.4% and shifts atoms by up to 0.10 Å, which is averaged out in the structure that is given.", "By the formula's charges, its Os has four 5d electrons, and in an octahedron spin–orbit coupling usually leaves such an ion with no moment (J = 0). So the real crystal may well have no moments on Os, and no order of them. In our tests K₂OsBr₆ and Ba₂YIrO₆ kept their moments even with the coupling, though both are really non-magnetic (Warzanowski et al., doi:10.1103/PhysRevB.108.125120, 2023; and Hammerath et al., arXiv:1707.06027, 2017)."]}, "run_times": {"this_property": ["r²SCAN+rVV10 single point with electric field gradients (18 atoms, 75 k-points, spin-polarised): 1.9 min on 4 vCPUs (Intel Xeon).", "r²SCAN+rVV10 single point (18 atoms, 75 k-points, spin-polarised): 65 s on 16 vCPUs (Intel Xeon).", "Together these used 25 vCPU-minutes."]}}